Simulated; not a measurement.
{"formula": "BaCaZnBi2", "space_group": "Cmc2_1", "property": "phonon spectrum", "method": {"name": "harmonic phonons by finite displacements in r²SCAN+rVV10", "program": "The DFT code for the forces and phonopy 4.13 for the interpolation, with our own scripts for the force constants and sums", "known_error": "In our tests of r²SCAN on insulators without moments, the highest optical frequency at Γ, without any longitudinal shift, was typically 1.3% from the measured one (91 crystals) and the entropy at 298 K 1.2% (62), with nine in ten within about 6 and 4%, but one soft polar mode was 30% too low."}, "notes": ["The force constants are from frozen waves at 6 distinct wavevectors, on a superlattice that is at least 9 Å across. The softest waves were calculated again with more k-points.", "The band gap in r²SCAN+rVV10 is too small for Born charges, so the LO–TO splitting is left out near Γ, and the top of each band of modes may be too low. So may the highest frequency, and any gap between the bands may be too wide or not be real.", "On a superlattice under 10 Å across the displacements may be off by 5% or more, since it has few of the long waves on which they rest.", "The sums over the modes are given whether or not the crystal survives to each temperature, and leave out anharmonicity and thermal expansion.", "An instability between the calculated wavevectors could be missed, as could a weak one to a uniform strain.", "The Debye temperature is that of a Debye spectrum with the same mean frequency, and can lie far from the usual one, which rests on the sound waves.", "The dispersion's lines are in the reciprocal axes of the conventional cell, and run from Γ up to the wave that doubles the primitive cell. A point with * is interpolated, which is least sure for the lowest branches, and can make a real mode imaginary. On a superlattice under 10 Å across, a low mode with * can be off by half or more, as one was in our test of HfVGe. Without the LO–TO splitting, its longitudinal modes may be too low at ζ = 0, and any interpolated point is less sure.", "Wavevectors q are in the reciprocal axes of the conventional cell. After ≡ comes the shortest equivalent one.", "The vibrations are calculated without spin–orbit coupling, which can shift them with such heavy atoms.", "The remaining notes are on the crystal's structure and ground state.", "Without spin–orbit coupling, the gap in r²SCAN+rVV10 of a compound of Pb, Bi or Po can be far wider than the real one, as it is in PbTe and Bi₂Te₃.", "With spin–orbit coupling a gap in r²SCAN+rVV10 is usually too narrow, so it needn't be nearer the real one than the gap without."], "caution": "Some of these results are doubtful; see the notes after them.", "values": {"has_imaginary_modes": false, "highest_frequency_cm-1": 220, "optical_frequencies_at_gamma_cm-1": [44, 45, 46, 48, 63, 64, 68, 69, 76, 80, 83, 89, 92, 92, 98, 105, 107, 122, 133, 136, 141, 154, 165, 166, 166, 179, 220], "frequencies_at_zone_boundary_cm-1": {"q = (1, 0, 0) ≡ (0, 1, 0)": [20, 32, 38, 40, 48, 49, 53, 59, 59, 67, 69, 71, 77, 77, 84, 89, 94, 103, 108, 121, 124, 133, 135, 145, 155, 165, 166, 170, 179, 217], "q = (0, 0, 1/2)": [31, 31, 35, 35, 46, 46, 57, 57, 67, 67, 73, 73, 82, 82, 87, 87, 98, 98, 103, 103, 135, 135, 135, 135, 165, 165, 173, 173, 197, 197], "q = (1, 0, 1/2) ≡ (0, 1, 1/2)": [38, 38, 43, 43, 56, 56, 60, 60, 60, 60, 68, 68, 77, 77, 84, 84, 96, 96, 110, 110, 135, 135, 135, 135, 164, 164, 173, 173, 195, 195], "q = (1/2, 1/2, 1/2)": [40, 40, 51, 51, 55, 55, 64, 64, 68, 68, 73, 73, 86, 86, 94, 94, 103, 103, 112, 112, 120, 120, 126, 126, 167, 167, 180, 180, 182, 182], "q = (1/2, 1/2, 0)": [41, 42, 43, 54, 56, 58, 61, 63, 68, 70, 74, 75, 82, 89, 90, 96, 99, 106, 107, 107, 121, 122, 123, 133, 148, 156, 173, 177, 197, 203]}, "dispersion_cm-1": {"(ζ, 0, 0)": {"ζ = 0": [0, 0, 0, 44, 45, 46, 48, 63, 64, 68, 69, 76, 80, 83, 89, 92, 92, 98, 105, 107, 122, 133, 136, 141, 154, 165, 166, 166, 179, 220], "ζ = 1/2*": [41, 43, 46, 46, 57, 59, 59, 66, 68, 71, 73, 74, 84, 84, 91, 97, 100, 103, 106, 108, 121, 121, 123, 133, 148, 156, 173, 177, 198, 203], "ζ = 1": [20, 32, 38, 40, 48, 49, 53, 59, 59, 67, 69, 71, 77, 77, 84, 89, 94, 103, 108, 121, 124, 133, 135, 145, 155, 165, 166, 170, 179, 217]}, "(0, ζ, 0)": {"ζ = 0": [0, 0, 0, 44, 45, 46, 48, 63, 64, 68, 69, 76, 80, 83, 89, 92, 92, 98, 105, 107, 122, 133, 136, 141, 154, 165, 166, 166, 179, 220], "ζ = 1/2*": [13, 21, 27, 38, 46, 51, 54, 56, 61, 70, 71, 74, 78, 80, 83, 91, 95, 100, 107, 114, 123, 133, 136, 143, 154, 165, 165, 169, 179, 219], "ζ = 1": [20, 32, 38, 40, 48, 49, 53, 59, 59, 67, 69, 71, 77, 77, 84, 89, 94, 103, 108, 121, 124, 133, 135, 145, 155, 165, 166, 170, 179, 217]}, "(0, 0, ζ)": {"ζ = 0": [0, 0, 0, 44, 45, 46, 48, 63, 64, 68, 69, 76, 80, 83, 89, 92, 92, 98, 105, 107, 122, 133, 136, 141, 154, 165, 166, 166, 179, 220], "ζ = 1/4*": [16, 20, 29, 42, 43, 47, 49, 64, 65, 66, 69, 77, 80, 81, 89, 89, 94, 99, 104, 105, 128, 134, 136, 139, 159, 166, 168, 176, 177, 215], "ζ = 1/2": [31, 31, 35, 35, 46, 46, 57, 57, 67, 67, 73, 73, 82, 82, 87, 87, 98, 98, 103, 103, 135, 135, 135, 135, 165, 165, 173, 173, 197, 197]}}, "density_of_states": {"bin_width_cm-1": 20, "percent_of_modes": [0, 6, 17, 18, 16, 9, 12, 4, 11, 4, 2, 0]}, "mean_frequency_cm-1": 100, "mean_frequency_by_element_cm-1": {"Ba": 76, "Ca": 162, "Zn": 113, "Bi": 75}, "debye_temperature_of_the_mean_frequency_K": 192, "widest_gap_cm-1": 0, "zero_point_energy_meV_per_atom": 18.6, "vibrational_free_energy_meV_per_atom": {"50 K": 17, "100 K": 9, "200 K": -22, "298 K": -65, "600 K": -240, "1000 K": -532}, "vibrational_entropy_J_per_K_mol_atoms": {"50 K": 9.1, "100 K": 21.3, "200 K": 36.8, "298 K": 46.5, "600 K": 63.7, "1000 K": 76.4}, "isochoric_heat_capacity_J_per_K_mol_atoms": {"50 K": 13.8, "100 K": 20.7, "200 K": 23.7, "298 K": 24.4, "600 K": 24.8, "1000 K": 24.9}, "isochoric_specific_heat_at_298_K_J_per_g_K": 0.184, "mean_on_site_force_constant_N_per_m": {"Ba": 51, "Ca": 65, "Zn": 54, "Bi": 81}, "rms_displacement_along_one_axis_at_298_K_Å": {"Ba": 0.123, "Ca": 0.113, "Zn": 0.127, "Bi": 0.106}, "rms_displacement_along_one_axis_at_0_K_Å": {"Ba": 0.043, "Ca": 0.054, "Zn": 0.052, "Bi": 0.036}, "rms_displacement_by_axis_at_298_K_Å": {"Ba": {"a": 0.112, "b": 0.109, "c": 0.146}, "Ca": {"a": 0.109, "b": 0.126, "c": 0.105}, "Zn": {"a": 0.115, "b": 0.126, "c": 0.141}, "Bi": {"a": 0.096, "b": 0.104, "c": 0.117}}}, "structure": {"cell": {"a": 4.746, "b": 18.498, "c": 7.447}, "sites": [["Ba", "4a", 0, 0.2022, 0], ["Ca", "4a", 0, 0.014, 0.284], ["Zn", "4a", 0, 0.4122, 0.1273], ["Bi", "4a", 0, 0.1582, 0.5231], ["Bi", "4a", 0, 0.4384, 0.5095]], "relaxed_in": "r²SCAN+rVV10", "starting_structure": "a calculated one from the Open Quantum Materials Database"}, "ground_state": {"method": "r²SCAN+rVV10", "program": "dft", "energy_above_hull_meV_per_atom": 0, "magnetic_order": "none"}, "notes_on_the_results": {"notes": ["With so small a gap the electrons are smeared by 0.15 eV, as a metal's are, which can put some of them across it.", "The zone's boundary is listed only where a wave doubles the cell. The softest mode there has 75% of its kinetic energy on Bi and 14% on Zn, and moves the atoms mostly along c.", "The spectrum has no gap wider than 6 cm⁻¹.", "The remaining notes are on the crystal's structure and ground state.", "Spin–orbit coupling takes the ground state's density of states at the Fermi level from 0.00 to 0.03 per eV per atom."]}, "run_times": {"this_property": ["r²SCAN+rVV10 single point, 92 runs: from 24 s (10 atoms, 256 k-points) to 4.4 min (20 atoms, 384 k-points) on 16 vCPUs, summing to 1.8 h.", "phonopy, phonon spectrum and thermal properties from given force constants (10 atoms): 2 s on 4 vCPUs (AMD EPYC).", "phonopy, phonon density of states from given force constants (10 atoms): 2 s on 4 vCPUs (AMD EPYC).", "phonopy, phonon dispersion from given force constants (10 atoms): 1 s on 4 vCPUs (AMD EPYC).", "Together these used 29 vCPU-hours."]}}